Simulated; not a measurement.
{"material": "P6₄22 TaSi₂(0001) on P6/mmm VB₂(10-11)", "family": "joints between two conductors", "design": {"substrate": "VB2", "film": "TaSi2", "fit": 1}, "method": "One abrupt interface between two stoichiometric slabs in vacuum, at 0 K, with the film strained to the substrate. Indices are on the axes of each space group's standard setting. Each crystal was relaxed beforehand in r²SCAN+rVV10 in VASP. The learned potential PET-MAD ranked its faces and endings, and with D3 chose the arrangement, and but for magnetic metals and some other magnets set the film's thinning and inner displacements and each slab's far face, which DFT holds as they are. r²SCAN+rVV10 in our DFT code (PAW, 480 eV, dipole correction) relaxed up to 6 Å on each side of the interface, and the same atoms of each slab alone, for up to three pairs of endings. The values are those of the pair with the highest work of separation less the cost of its two cuts, which is the potential's less what the bare slabs gain in DFT.", "check_against_measurements": {"summary": "The works were compared with published values for 30 pairs. The 6 pairs of solid elements, whose values rest on estimated surface energies, were 0.27 J/m² off (root mean square), but the 24 of a metal on a carbide, nitride or boride, mostly measured as liquid drops and then raised by 28% (the median by which the solid metals' calculated surface energies exceed their liquids' measured surface tensions), were 1.3 J/m² too high on average, and their differences hardly beat predicting none (1.15 against 1.26 J/m²). The work functions of 41 faces, nearly all of elements, were 0.31 eV off, and 0.11 eV too low on average. Works between other compounds, and the distance, are unchecked. About a fifth of the library was added after this comparison: most of its magnets, ordered alloys and semimetals, every crystal of over 24 atoms, and those with Pr, Nd or a noble gas.", "properties": {"work of separation": {"bar": "missed, with an error in a change of 1.18 J/m², against a bar of 0.45 and 1.44 for predicting no change", "least_change_taken_as_resolved": "1.45 J/m²"}, "contact potential": {"bar": "missed, with an error in a change of 0.41 eV, against a bar of 0.30 and 0.82 for predicting no change", "least_change_taken_as_resolved": "0.45 eV"}}}, "warnings": ["Nothing tests how far the two crystals would react in time, or whether this interface could be grown. Other faces, endings or oxygen contents can give very different values."], "substrate": {"formula": "VB2", "space_group": "P6/mmm", "lattice_lengths_A": [2.986, 2.986, 3.008], "face": "(10-11)", "cells_in_the_ending": 1, "outer_planes_before_relaxing": "B, V at 0.3 Å, B at 0.7 Å, B at 2.0 Å", "on_the_relaxed_bare_face": "each element's outermost atom lies at a depth of 0.0 Å for B and 0.4 Å for V", "bare_work_function_eV": 4.73}, "film": {"formula": "TaSi2", "space_group": "P6_422", "lattice_lengths_A": [4.767, 4.767, 6.553], "face": "(0001)", "cells_in_the_ending": 1, "outer_planes_before_relaxing": "TaSi₂, TaSi₂ at 2.2 Å", "on_the_relaxed_bare_face": "each element's outermost atom lies at a depth of 0.0 Å for Si and 0.2 Å for Ta", "note": "The lattice lengths are the unstrained crystal's, and the bare levels the strained film's.", "bare_work_function_eV": 4.35}, "fit": "3 cells of TaSi₂(0001) on 5 of VB₂(10-11), with [01-10] along [10-1-2], in 59.2 Å² and 144 atoms; the film is strained by +4.4% and −3.9% in the plane and +0.2% along its normal", "values": {"work_of_separation_J_per_m2": 3.53, "shortest_distance_across_A": 2.15, "contact_potential_eV": -0.37}, "standard_errors": {}, "definitions": {"work_of_separation_J_per_m2": "The energy to part the interface into two relaxed slabs, with the film still strained.", "shortest_distance_across_A": "The shortest distance between an atom of the substrate and one of the film.", "contact_potential_eV": "The film's work function less the substrate's, on the bare faces that join."}, "search": ["the learned potential PET-MAD, with D3's dispersion, relaxed 32 placings, and has a work of separation of 3.85 J/m² for this one", "VB₂ ends, before relaxing and in one cell of its face, in B, V at 0.3 Å, B at 0.7 Å, B at 2.0 Å", "TaSi₂ ends, before relaxing and in one cell of its face, in TaSi₂, TaSi₂ at 2.2 Å", "TaSi₂ is chiral, and the search may have laid it in either hand"], "other_endings": [], "bonding": "shortest distance across 2.15 Å (Si–B, the film's atom first); contacts within 1.17 times their covalent radii and 0.7 Å of both atoms' shortest: Si–B 3.4 per nm² at 2.15–2.16 Å, Ta–B 11.8 per nm² at 2.25–2.63 Å, Si–V 11.8 per nm² at 2.50–2.74 Å", "structure": {"cell_A": [[0.0, 7.933, 0.0], [-7.464, -3.967, 0.0], [0.0, 0.0, 38.4]], "symbols": "B V B B V B B V B B V B B V B B V B B V B B V B B V B B V B B V B B V B B V B B V B B V B B V B B V B B V B B V B B V B B V B B V B B V B B V B B V B B V B B V B B V B B V B B V B Ta Si Si Ta Si Si Ta Si Si Ta Si Si Ta Si Si Ta Si Si Ta Si Si Ta Si Si Ta Si Si Ta Si Si Ta Si Si Ta Si Si Ta Si Si Ta Si Si Ta Si Si Ta Si Si Ta Si Si Ta Si Si", "substrate_atoms": 90, "positions_from_the_learned_potential_A": [[-5.97, 1.21, 7.59], [-5.97, 3.56, 8.01], [-4.48, 1.85, 8.01], [-4.48, 2.91, 9.51], [-5.97, 1.21, 9.88], [-5.97, 3.47, 10.18], [-4.48, 0.62, 11.49], [-4.48, 2.88, 11.81], [-5.97, 1.17, 12.14], [-5.97, 2.3, 13.44], [-4.47, 0.59, 13.75], [-4.47, 2.86, 14.09], [-5.97, 0.02, 15.36], [-5.97, 2.27, 15.68], [-4.46, 0.58, 16.04], [-4.45, 1.66, 17.44], [-5.98, 0.01, 17.51], [-5.98, 2.23, 17.82], [-2.98, 1.21, 7.59], [-2.99, 3.56, 8.01], [-1.49, 1.85, 8.01], [-1.49, 2.91, 9.51], [-2.98, 1.21, 9.88], [-2.99, 3.47, 10.18], [-1.49, 0.62, 11.49], [-1.49, 2.88, 11.81], [-2.99, 1.17, 12.14], [-2.99, 2.3, 13.44], [-1.49, 0.6, 13.76], [-1.5, 2.86, 14.08], [-2.97, 0.02, 15.39], [-2.97, 2.28, 15.71], [-1.48, 0.57, 16.06], [-1.45, 1.7, 17.41], [-2.95, -0.01, 17.61], [-2.93, 2.21, 18.11], [-4.48, 5.18, 7.59], [-4.48, -0.4, 8.01], [-2.99, 5.82, 8.01], [-2.99, -1.06, 9.51], [-4.48, 5.17, 9.88], [-4.48, -0.5, 10.18], [-2.99, 4.59, 11.49], [-2.99, -1.09, 11.81], [-4.48, 5.14, 12.14], [-4.48, -1.67, 13.44], [-2.99, 4.56, 13.76], [-2.98, -1.11, 14.08], [-4.47, 3.97, 15.41], [-4.47, -1.69, 15.7], [-3.0, 4.54, 16.09], [-3.03, 5.68, 17.44], [-4.53, 3.93, 17.73], [-4.56, -1.63, 18.02], [-7.46, -2.75, 7.59], [-0.0, 3.56, 8.01], [-5.97, -2.12, 8.01], [-5.97, -1.06, 9.51], [-7.46, -2.76, 9.88], [-7.46, -0.5, 10.18], [-5.97, 4.59, 11.49], [-5.97, -1.09, 11.81], [-7.46, -2.79, 12.14], [-0.0, 2.3, 13.44], [-5.97, 4.56, 13.75], [-5.97, -1.11, 14.08], [-7.46, -3.96, 15.39], [-0.01, 2.28, 15.69], [-5.96, 4.53, 16.03], [-5.97, -2.26, 17.3], [-7.42, 3.93, 17.64], [-7.4, -1.65, 17.91], [-1.49, 5.18, 7.59], [-1.49, -0.4, 8.01], [-7.46, 1.85, 8.01], [-7.46, 2.91, 9.51], [-1.49, 5.17, 9.88], [-1.49, -0.5, 10.18], [-0.0, 4.59, 11.49], [-0.0, 6.84, 11.81], [-1.49, 5.14, 12.14], [-1.49, 6.26, 13.44], [-0.01, 4.56, 13.75], [-0.0, 6.82, 14.08], [-1.51, 3.98, 15.38], [-1.51, 6.24, 15.71], [-0.02, 4.54, 16.02], [-0.04, 5.63, 17.38], [-1.5, 3.96, 17.6], [-1.52, 6.18, 18.1], [-4.65, 3.83, 30.75], [-2.19, 5.12, 30.81], [-7.12, 2.55, 30.81], [-7.14, 3.83, 28.54], [-4.57, 2.5, 28.61], [-4.74, 5.17, 28.61], [-5.9, 1.85, 26.43], [-3.43, 3.12, 26.42], [-5.88, 4.55, 26.42], [-4.65, 3.84, 24.27], [-2.09, 5.17, 24.26], [-7.21, 2.5, 24.26], [-7.13, 3.83, 22.04], [-4.57, 2.5, 22.12], [-4.72, 5.19, 22.05], [-5.89, 1.88, 20.0], [-3.48, 3.18, 19.91], [-5.92, 4.6, 19.85], [-7.14, -0.13, 30.75], [-4.68, 1.15, 30.81], [-2.15, 2.55, 30.81], [-2.16, 3.83, 28.54], [-7.06, -1.47, 28.61], [-7.22, 1.2, 28.61], [-0.92, 1.85, 26.43], [-5.91, -0.85, 26.42], [-0.9, 4.55, 26.42], [-7.15, -0.14, 24.27], [-4.58, 1.2, 24.26], [-2.23, 2.51, 24.26], [-2.18, 3.84, 22.04], [-7.07, -1.48, 22.02], [-7.23, 1.2, 22.11], [-1.05, 1.85, 19.83], [-5.84, -0.83, 19.83], [-0.77, 4.5, 19.93], [-2.17, -0.13, 30.75], [-7.16, -2.82, 30.81], [-4.63, -1.41, 30.81], [-4.65, -0.14, 28.54], [-2.08, 6.46, 28.61], [-2.25, 1.2, 28.61], [-3.41, 5.82, 26.43], [-0.94, 7.08, 26.42], [-3.39, 0.58, 26.42], [-2.17, -0.13, 24.27], [-7.06, -2.76, 24.25], [-4.73, -1.47, 24.26], [-4.66, -0.14, 22.05], [-2.08, 6.47, 22.09], [-2.25, 1.22, 22.08], [-3.29, 5.8, 19.85], [-0.96, 7.17, 19.87], [-3.42, 0.57, 19.96]], "relaxed_positions_A": [[-5.97, 1.21, 7.59], [-5.97, 3.56, 8.01], [-4.48, 1.85, 8.01], [-4.48, 2.91, 9.51], [-5.97, 1.21, 9.88], [-5.97, 3.47, 10.18], [-4.48, 0.62, 11.49], [-4.48, 2.88, 11.81], [-5.97, 1.17, 12.14], [-5.97, 2.3, 13.44], [-4.47, 0.6, 13.76], [-4.47, 2.86, 14.1], [-5.97, 0.03, 15.38], [-5.97, 2.28, 15.71], [-4.45, 0.58, 16.07], [-4.44, 1.66, 17.46], [-5.97, -0.01, 17.54], [-5.97, 2.22, 17.86], [-2.98, 1.21, 7.59], [-2.99, 3.56, 8.01], [-1.49, 1.85, 8.01], [-1.49, 2.91, 9.51], [-2.98, 1.21, 9.88], [-2.99, 3.47, 10.18], [-1.49, 0.62, 11.49], [-1.49, 2.88, 11.81], [-2.99, 1.17, 12.14], [-2.99, 2.3, 13.44], [-1.49, 0.6, 13.76], [-1.5, 2.86, 14.1], [-2.97, 0.02, 15.41], [-2.96, 2.29, 15.73], [-1.48, 0.57, 16.09], [-1.45, 1.71, 17.44], [-2.97, -0.01, 17.64], [-2.93, 2.25, 18.11], [-4.48, 5.18, 7.59], [-4.48, -0.4, 8.01], [-2.99, 5.82, 8.01], [-2.99, -1.06, 9.51], [-4.48, 5.17, 9.88], [-4.48, -0.5, 10.18], [-2.99, 4.59, 11.49], [-2.99, -1.09, 11.81], [-4.48, 5.14, 12.14], [-4.48, -1.67, 13.44], [-2.99, 4.57, 13.76], [-2.98, -1.11, 14.1], [-4.48, 3.97, 15.43], [-4.47, -1.69, 15.73], [-3.0, 4.54, 16.11], [-3.02, 5.67, 17.46], [-4.52, 3.91, 17.76], [-4.54, -1.63, 18.01], [-7.46, -2.75, 7.59], [-0.0, 3.56, 8.01], [-5.97, -2.12, 8.01], [-5.97, -1.06, 9.51], [-7.46, -2.76, 9.88], [-7.46, -0.5, 10.18], [-5.97, 4.59, 11.49], [-5.97, -1.09, 11.81], [-7.46, -2.79, 12.14], [0.0, 2.3, 13.44], [-5.97, 4.56, 13.76], [-5.97, -1.11, 14.09], [-7.46, -3.96, 15.42], [-0.0, 2.28, 15.72], [-5.96, 4.52, 16.07], [-5.96, -2.26, 17.32], [-7.43, 3.92, 17.69], [-7.4, -1.64, 17.95], [-1.49, 5.18, 7.59], [-1.49, -0.4, 8.01], [-7.46, 1.85, 8.01], [-7.46, 2.91, 9.51], [-1.49, 5.17, 9.88], [-1.49, -0.5, 10.18], [-0.0, 4.59, 11.49], [0.0, 6.84, 11.81], [-1.49, 5.14, 12.14], [-1.49, 6.26, 13.44], [-0.0, 4.57, 13.76], [-0.0, 6.82, 14.1], [-1.51, 3.99, 15.41], [-1.52, 6.25, 15.73], [-0.02, 4.54, 16.06], [-0.03, 5.63, 17.42], [-1.49, 3.96, 17.62], [-1.52, 6.19, 18.09], [-4.72, 3.86, 30.86], [-2.25, 5.14, 30.92], [-7.18, 2.57, 30.92], [-7.2, 3.85, 28.66], [-4.63, 2.52, 28.72], [-4.8, 5.19, 28.72], [-5.96, 1.87, 26.54], [-3.49, 3.14, 26.53], [-5.94, 4.57, 26.54], [-4.72, 3.86, 24.36], [-2.15, 5.2, 24.36], [-7.29, 2.52, 24.37], [-7.15, 3.84, 22.16], [-4.64, 2.51, 22.18], [-4.76, 5.2, 22.12], [-5.98, 1.88, 20.08], [-3.49, 3.18, 19.96], [-5.99, 4.56, 19.93], [-7.2, -0.11, 30.86], [-4.74, 1.17, 30.92], [-2.21, 2.57, 30.92], [-2.23, 3.85, 28.66], [-7.12, -1.45, 28.72], [-7.29, 1.23, 28.72], [-0.99, 1.87, 26.54], [-5.98, -0.83, 26.53], [-0.97, 4.57, 26.54], [-7.2, -0.12, 24.36], [-4.64, 1.22, 24.37], [-2.3, 2.51, 24.37], [-2.25, 3.86, 22.14], [-7.14, -1.48, 22.12], [-7.29, 1.24, 22.19], [-1.07, 1.85, 19.88], [-5.99, -0.82, 19.92], [-0.86, 4.53, 20.0], [-2.23, -0.11, 30.86], [-7.23, -2.79, 30.92], [-4.7, -1.39, 30.92], [-4.71, -0.11, 28.66], [-2.15, 6.49, 28.72], [-2.31, 1.23, 28.72], [-3.47, 5.84, 26.54], [-1.0, 7.11, 26.53], [-3.45, 0.6, 26.54], [-2.24, -0.11, 24.37], [-7.13, -2.74, 24.36], [-4.79, -1.46, 24.36], [-4.72, -0.13, 22.13], [-2.13, 6.48, 22.15], [-2.32, 1.25, 22.16], [-3.37, 5.82, 19.92], [-1.0, 7.17, 19.94], [-3.47, 0.6, 20.01]], "largest_force_eV_per_A": 0.027}, "run_times": ["structure search with the learned potential PET-MAD and D3 (144 atoms): 160 s on 16 vCPUs (AMD EPYC).", "r²SCAN+rVV10 relaxation of a slab in our DFT code, 3 runs (54 to 144 atoms): 34 to 214 s each on 16 vCPUs (AMD EPYC).", "r²SCAN+rVV10 single point of a slab in our DFT code, 3 runs (54 to 144 atoms): 34 to 189 s each on 16 vCPUs (AMD EPYC)."]}